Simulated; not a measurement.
{"subject": "Zn₂SnO₄ with W on 6.25% of the Zn sites (1.5×10²¹ cm⁻³)", "series": ["Dopants on 6.25% of the Zn sites of Zn₂SnO₄ (1.5×10²¹ cm⁻³)", "W on Zn in Zn₂SnO₄"], "host": {"name": "Zn₂SnO₄", "space_group": "P4_122", "conventional_vectors_ang": {"a": [6.133, 0.0, 0.0], "b": [0.0, 6.133, 0.0], "c": [0.0, 0.0, 8.615]}, "about": "Its lattice was relaxed beforehand in our DFT code, with r²SCAN. It's an inverse spinel with its octahedral Zn and Sn ordered.", "conduction_edge_at": "Γ", "valence_edge_at": "0.56 of the way from Γ to Z"}, "cell": {"about": "One neutral dopant in a periodic cell with the undoped lattice, so the dopants form an ordered array, all of them substitutional, with no pairs, clusters or compensating defects. It doesn't show whether so much can be dissolved, or how much of it would be active in a real sample. In particular, one neutral dopant can't form a negative DX centre by taking another's electron.", "formula": "Zn15Sn8O32W", "nearest_dopants_apart_ang": 8.7, "vectors_ang": [[6.133, 6.133, 0.0], [-6.133, 6.133, 0.0], [0.0, 6.133, 8.615]]}, "structure": {"method": "r²SCAN in VASP 6.6.1 (our patched build), on a k-mesh of 3×3×3, through Γ, with our own optimiser. PBEsol first relaxed 9 starts with no symmetry in a cell of 56 atoms: the dopant on each of the 2 distinct sites, and on the best one or two, with its neighbours moved out or in, with a bond broken in either of two ways, and shaken. r²SCAN then relaxed the lowest few there, each with the symmetry that it nearly had, and the best once more with no symmetry and a bond stretched. That search was repeated in a cell of 28 atoms, where free electrons cost more, and its best form, if new, was tried too. A form with less symmetry is taken only if it's lower by about 0.03 eV. In r²SCAN, a dopant whose valence differs from the replaced atom's began with a moment, and unless one is given lost it, or was lower without it. A hybrid's own relaxation, which wasn't run, might trap a carrier that this leaves free.", "known_error": "The search can miss a lower form for a dopant with two or more spare electrons. ", "site": "Zn 4a, beside 6 O", "point_group": "2", "keeps_the_site's_symmetry": true, "dopant's_move_ang": 0.07, "bonds_ang": ["O 2.096", "O 2.096", "O 2.121", "O 2.121", "O 2.141", "O 2.141"], "moment_bohr_magnetons": 3.0, "the_replaced_atom's_bonds_ang": ["O 2.049", "O 2.049", "O 2.109", "O 2.109", "O 2.211", "O 2.211"], "atoms_near_the_dopant_ang": ["W 0.000 0.000 0.000", "O -1.578 -1.379 0.054", "O 1.578 -1.379 -0.054", "O 0.074 0.109 -2.117", "O -0.074 0.109 2.117", "O 1.576 1.447 -0.090", "O -1.576 1.447 0.091", "Zn -1.434 -1.460 2.195", "Zn 1.434 -1.460 -2.195", "Sn -1.474 1.631 2.202", "Sn 1.474 1.631 -2.202", "Sn 3.135 -0.030 -0.018", "Sn -3.135 -0.030 0.018", "Zn -1.543 -3.013 -1.097", "Zn 1.543 -3.013 1.097", "O -2.932 0.113 2.083", "O 2.932 0.113 -2.083", "Zn 1.586 0.115 3.240", "Zn -1.586 0.115 -3.240", "Zn -1.546 3.123 -1.102", "Zn 1.546 3.123 1.102", "O 0.074 -2.990 -2.204", "O -0.074 -2.990 2.204", "O -0.067 3.100 2.216", "O 0.067 3.100 -2.216", "O 3.212 0.125 2.058", "O -3.212 0.125 -2.058"], "other_forms": [{"energy_over_it_eV": 0.65, "site": "Zn 4a, beside 6 O", "point_group": "1", "keeps_the_site's_symmetry": false, "dopant's_move_ang": 0.33, "bonds_ang": ["O 1.822", "O 2.111", "O 2.117", "O 2.129", "O 2.226", "O 2.355"]}, {"energy_over_it_eV": 1.25, "site": "Zn 4a, beside 6 O", "point_group": "2", "keeps_the_site's_symmetry": true, "dopant's_move_ang": 0.05, "bonds_ang": ["O 1.995", "O 1.995", "O 2.045", "O 2.045", "O 2.134", "O 2.134"]}]}, "lattice_strain": {"method": "r²SCAN in VASP 6.6.1 (our patched build): the doped cell's stress, less the undoped cell's and corrected for the plane waves' cutoff and the forces left on its atoms, over the host's stiffness. This is the strain that would free the cell, to first order, averaged over the dopant's orientations. It includes the free carriers' own effect. The bands below are at the undoped lattice, and the gap's further change is the undoped host's under this strain, in r²SCAN.", "known_error": "Against measured lattices, for 17 dopants in Si, Ge, diamond, GaAs, GaSb and two oxides, the median error in the strain over the dopants' density was 0.25 Å³, or 9%, with every sign right, which passed our check. In those oxides, Nb's in SrTiO₃ was 1% too large, and Sn's in In₂O₃ 37% too small. It has no layered host.", "mean_linear_strain_percent": 0.564, "by_axis_percent": {"across c": 0.544, "along c": 0.604}, "linear_strain_over_the_dopants'_density_ang3": 3.66, "gap's_further_change_eV": -0.071}, "bands": {"method": "Each method is a self-consistent run in VASP 6.6.1 (our patched build) on the structure above, with a Gaussian smearing of 0.08 eV and no spin–orbit coupling. Our own script unfolds its orbitals by projecting them on the host's Bloch states. A doped cell's band edge is where most of the weight of the host's edge state has gone, so the dopant's own states may lie in the gap beyond it. Where the dopant splits degenerate states, an edge or valley is the mean of those that fold onto one k-point of the cell. Changes are from the same cell with no dopant, and an edge's own shift is against the mean potential at the cores of the host's atoms beyond the dopant's neighbours. A share on an atom is that of the weight within all the atoms' spheres. Carriers count as free where over half of their orbital (or 35%, if that gives a whole number of them) lies on the host's few states nearest the edge, or nearly all on its nearest dozen, and the edge itself holds some. Two filled orbitals that share one such state evenly count as one. The plane waves reach 430 eV, with the PAW files O_GW, Sn_d, W_sv and Zn_GW. The undoped host's Fermi surface for that many carriers comes from fine k-meshes of its primitive cell, in the same method, at 0 K, and gives the rigid bands' values. The unfolded band's shift and slope at one pair of k-points then give the values with the dopant, and those with the same carriers in a uniform background in its place. Those points lie away from the array's Bragg planes, on HSE06's surface for the nearest of 0.5, 1, 2 or 3 carriers in the cell. An ordered array also slows an orbital just by mixing in the host's states that it folds nearby, as a random alloy wouldn't. So the slope is divided by that which the same mixture of up to 14 of the nearest would have in the rigid bands. The Fermi level and the edges keep the array's repulsion between those states, except among nearly level ones, whose mean is taken. The optical mass is ne²/ε₀ωp², with ωp unscreened, so a measured plasma edge lies lower by about √ε∞. It has no enhancement by phonons. None of these functionals has the carriers' dynamical screening, which narrows a real doped crystal's gap, and only the hybrid has part of their exchange. The absorption edge is the lowest vertical transition that the carriers don't block, whether or not it's allowed, with no excitons or band tails. The band that holds no carriers is taken to shift as its edge does. The array folds host states near the conduction edge onto each other, and the dopant's self-consistent potential mixes them. The scattering potential is the root-mean-square matrix element between those that first become nearly level, about 1.69 eV from the edge and 0.81 Å⁻¹ apart, times the cell's volume. Where a second band is nearly level at the same wavevector, the mean includes the element with it too, which may be zero by symmetry. In the Born approximation the rate of scattering between them goes as its square. It isn't a mobility, and says nothing of scattering between other states. It's left out where the dopant mixes them strongly with further levels. Levels are from the doped cell's valence edge, and their ranges are over the k-points that were run. The dopant's own are the states with over a quarter of their weight on it, within the energies that were looked at.", "known_error": "The masses missed our check against measured plasma energies: for 10 pairs of host and dopant, HSE06's median error was 32%, and the meta-GGAs' 19 to 34%. In HSE06, Mo in In₂O₃ got no mass, and counts as a miss. P in Ge was within 1%, Sn in In₂O₃ about 10% too light, C in GaAs 45% too heavy, and Nb in SrTiO₃ 65% too light. Two labs' masses for Al in ZnO themselves differ by a factor of 1.8. The rise of the absorption edge, or of the Fermi level over the valence edge, missed our check: for 10 donors in oxides and GaN, HSE06's was always above the measured one, by a median of 0.24 eV, or 82%, and the meta-GGAs' by 0.23 to 0.29 eV. It had the right order in 39 of the 41 pairs of one lab's samples that differ by over 0.05 eV. The gap's narrowing by carriers missed our check: for Si in β-Ga₂O₃ and Zn in GaAs, HSE06 gave only about 12% of that inferred from measurements, and the meta-GGAs about 5%. Which of a dopant's carriers are bound, and its own levels, weren't checked against measurements, and one dopant in a cell can't be a mixture of charge states. Mo on 6.25% of In₂O₃'s In sites has no free electrons here in HSE06, though measured Mo-doped films have 2 to 5×10²⁰ cm⁻³. In our tests on F in ZnO and Al in Si, a cutoff of 620 eV with finer grids moved the meta-GGAs' change of gap, Fermi level and mass by at most 1%. For Al in 54 atoms of Si, a finer k-mesh moved HSE06's by 3%, 1% and under 1%. The array's shape matters. For 147 dopants in two shapes of cell, scaled to one concentration, r²SCAN's change of gap differed by a median of 0.012 eV (28% of it), and for one in ten by over 0.04 eV, or more than its own size. Between two shapes of cell, for 120 donors and acceptors in r²SCAN, the dopant's effect on the Fermi level differed by a median of 0.006 eV (2% of its depth), and for one in ten by over 0.04 eV (9%). Its effect on the mass differed by under 4% of the mass for nine in ten. ", "HSE06, a screened hybrid": {"k_mesh": "2×2×2, shifted off Γ", "spin": "It was started with a moment, and the array's moments are all parallel. An edge's level is the two spins' mean.", "outcome": "Each dopant gives 1 free electron to the host's conduction band, or 1.5×10²¹ cm⁻³.", "moment_bohr_magnetons": {"cell": 3.25, "in_the_dopant's_sphere": 2.33, "in_its_neighbours'": 0.1}, "undoped_gap_eV": 3.226, "gap_change_eV": -0.057, "conduction_edge": {"shift_eV": -0.151, "weight_kept_percent": 81, "on_the_dopant_percent": 9.7, "split_in_the_majority_spin_between": [{"shift_eV": -0.573, "weight_percent": 17}, {"shift_eV": -0.171, "weight_percent": 81}], "minority_spin_over_majority_eV": 0.041}, "valence_edge": {"shift_eV": -0.093, "weight_kept_percent": 84, "on_the_dopant_percent": 0.3, "split_in_the_majority_spin_between": [{"shift_eV": -0.459, "weight_percent": 10}, {"shift_eV": -0.09, "weight_percent": 45}, {"shift_eV": 0.008, "weight_percent": 26}], "minority_spin_over_majority_eV": 0.029}, "free_electrons": {"with_the_dopant": {"fermi_level_above_the_conduction_edge_eV": 1.38, "fermi_level_above_the_valence_edge_eV": 4.55, "absorption_edge's_rise_eV": 1.307, "optical_mass_in_electron_masses": 0.452, "unscreened_plasma_energy_eV": 2.17}, "undoped_in_a_uniform_background": {"gap_change_eV": -0.165, "fermi_level_above_the_conduction_edge_eV": 1.439, "absorption_edge's_rise_eV": 1.273, "optical_mass_in_electron_masses": 0.436, "unscreened_plasma_energy_eV": 2.21}, "undoped_with_rigid_bands": {"fermi_level_above_the_conduction_edge_eV": 1.385, "absorption_edge's_rise_eV": 1.383, "optical_mass_in_electron_masses": 0.45, "optical_mass_by_axis": {"across c": 0.456, "along c": 0.439}, "unscreened_plasma_energy_eV": 2.17, "states_at_the_fermi_level_per_eV_cm3": 2.2e+21}}, "band_at_the_fermi_surface": {"slope_over_the_undoped_band's": 1.0, "with_only_the_seven_nearest_put_down_to_the_array": 1.0, "with_the_array's_own_slowing": 0.99, "weight_kept_percent": 97, "on_the_dopant_percent": 2.1, "mostly_in_its_shell": "d", "on_the_replaced_atom_when_undoped_percent": 1.1}, "scattering_potential_for_electrons_eV_ang3": 12.0, "impurity_bands_in_the_gap": [{"spin": "majority", "mean_eV": 2.95, "range_eV": [2.75, 3.09], "filled_percent": 100, "on_the_dopant_percent": 78, "on_its_neighbours_percent": 13, "can_hold_electrons": 3}], "dopant's_own_levels": [{"shell": "d", "lies": "in the gap", "spin": "majority", "mean_eV": 2.95, "range_eV": [2.75, 3.09], "filled_percent": 100, "on_the_dopant_percent": 78}], "energies_looked_at_eV": [-1.0, 6.7]}, "r²SCAN, a meta-GGA": {"k_mesh": "4×4×4, shifted off Γ", "spin": "It was started with a moment, and the array's moments are all parallel. An edge's level is the two spins' mean.", "outcome": "Each dopant gives 1 free electron to the host's conduction band, or 1.5×10²¹ cm⁻³.", "moment_bohr_magnetons": {"cell": 3.0, "in_the_dopant's_sphere": 2.27, "in_its_neighbours'": 0.12}, "undoped_gap_eV": 2.006, "gap_change_eV": 0.034, "conduction_edge": {"shift_eV": -0.058, "weight_kept_percent": 93, "on_the_dopant_percent": 3.9, "minority_spin_over_majority_eV": 0.078}, "valence_edge": {"shift_eV": -0.092, "weight_kept_percent": 85, "on_the_dopant_percent": 0.3, "split_in_the_majority_spin_between": [{"shift_eV": -0.45, "weight_percent": 10}, {"shift_eV": -0.086, "weight_percent": 44}, {"shift_eV": 0.01, "weight_percent": 29}], "minority_spin_over_majority_eV": 0.019}, "free_electrons": {"with_the_dopant": {"fermi_level_above_the_conduction_edge_eV": 1.386, "fermi_level_above_the_valence_edge_eV": 3.426, "absorption_edge's_rise_eV": 1.403, "optical_mass_in_electron_masses": 0.488, "unscreened_plasma_energy_eV": 2.09}, "undoped_in_a_uniform_background": {"gap_change_eV": -0.021, "fermi_level_above_the_conduction_edge_eV": 1.388, "absorption_edge's_rise_eV": 1.361, "optical_mass_in_electron_masses": 0.465, "unscreened_plasma_energy_eV": 2.14}, "undoped_with_rigid_bands": {"fermi_level_above_the_conduction_edge_eV": 1.38, "absorption_edge's_rise_eV": 1.374, "optical_mass_in_electron_masses": 0.467, "optical_mass_by_axis": {"across c": 0.473, "along c": 0.455}, "unscreened_plasma_energy_eV": 2.13, "states_at_the_fermi_level_per_eV_cm3": 2.2e+21}, "rigid_bands'_change_with_spin_orbit_coupling": {"fermi_level's_depth_eV": 0.0, "optical_mass_percent": 0}}, "band_at_the_fermi_surface": {"slope_over_the_undoped_band's": 0.96, "with_only_the_seven_nearest_put_down_to_the_array": 0.96, "with_the_array's_own_slowing": 0.95, "weight_kept_percent": 95, "on_the_dopant_percent": 3.6, "mostly_in_its_shell": "d", "on_the_replaced_atom_when_undoped_percent": 1.1}, "scattering_potential_for_electrons_eV_ang3": 11.0, "dopant's_own_levels": [{"shell": "d", "lies": "in the conduction band", "spin": "majority", "mean_eV": 2.65, "range_eV": [2.37, 2.82], "filled_percent": 100, "on_the_dopant_percent": 76}, {"shell": "d", "lies": "in the conduction band", "spin": "minority", "mean_eV": 5.37, "range_eV": [4.77, 5.81], "filled_percent": 0, "on_the_dopant_percent": 46}], "energies_looked_at_eV": [-1.1, 5.5]}, "TASK, a meta-GGA made for band gaps": {"k_mesh": "4×4×4, shifted off Γ", "spin": "It was started with a moment, and the array's moments are all parallel. An edge's level is the two spins' mean.", "outcome": "Each dopant gives 1 free electron to the host's conduction band, or 1.5×10²¹ cm⁻³.", "moment_bohr_magnetons": {"cell": 3.05, "in_the_dopant's_sphere": 2.39, "in_its_neighbours'": 0.01}, "undoped_gap_eV": 2.892, "gap_change_eV": 0.032, "conduction_edge": {"shift_eV": -0.064, "weight_kept_percent": 84, "on_the_dopant_percent": 8.4, "split_in_the_majority_spin_between": [{"shift_eV": -0.484, "weight_percent": 14}, {"shift_eV": -0.075, "weight_percent": 84}], "minority_spin_over_majority_eV": 0.022}, "valence_edge": {"shift_eV": -0.096, "weight_kept_percent": 85, "on_the_dopant_percent": 0.3, "split_in_the_majority_spin_between": [{"shift_eV": -0.454, "weight_percent": 10}, {"shift_eV": -0.092, "weight_percent": 42}, {"shift_eV": 0.005, "weight_percent": 30}], "minority_spin_over_majority_eV": 0.02}, "free_electrons": {"with_the_dopant": {"fermi_level_above_the_conduction_edge_eV": 1.247, "fermi_level_above_the_valence_edge_eV": 4.171, "absorption_edge's_rise_eV": 1.261, "optical_mass_in_electron_masses": 0.496, "unscreened_plasma_energy_eV": 2.07}, "undoped_in_a_uniform_background": {"gap_change_eV": -0.055, "fermi_level_above_the_conduction_edge_eV": 1.301, "absorption_edge's_rise_eV": 1.237, "optical_mass_in_electron_masses": 0.477, "unscreened_plasma_energy_eV": 2.11}, "undoped_with_rigid_bands": {"fermi_level_above_the_conduction_edge_eV": 1.286, "absorption_edge's_rise_eV": 1.278, "optical_mass_in_electron_masses": 0.483, "optical_mass_by_axis": {"across c": 0.489, "along c": 0.472}, "unscreened_plasma_energy_eV": 2.1, "states_at_the_fermi_level_per_eV_cm3": 2.3e+21}}, "band_at_the_fermi_surface": {"slope_over_the_undoped_band's": 0.97, "with_only_the_seven_nearest_put_down_to_the_array": 0.97, "with_the_array's_own_slowing": 0.96, "weight_kept_percent": 97, "on_the_dopant_percent": 2.3, "mostly_in_its_shell": "d", "on_the_replaced_atom_when_undoped_percent": 0.9}, "scattering_potential_for_electrons_eV_ang3": 13.0, "impurity_bands_in_the_gap": [{"spin": "majority", "mean_eV": 2.72, "range_eV": [2.49, 2.87], "filled_percent": 100, "on_the_dopant_percent": 78, "on_its_neighbours_percent": 13, "can_hold_electrons": 3}], "dopant's_own_levels": [{"shell": "d", "lies": "in the gap", "spin": "majority", "mean_eV": 2.72, "range_eV": [2.49, 2.87], "filled_percent": 100, "on_the_dopant_percent": 78}, {"shell": "d", "lies": "in the conduction band", "spin": "minority", "mean_eV": 6.21, "range_eV": [5.51, 6.74], "filled_percent": 0, "on_the_dopant_percent": 44}], "energies_looked_at_eV": [-1.1, 6.4]}, "LAK, a meta-GGA made for gaps and bonding": {"k_mesh": "4×4×4, shifted off Γ", "spin": "It was started with a moment, and the array's moments are all parallel. An edge's level is the two spins' mean.", "outcome": "Each dopant gives 1 free electron to the host's conduction band, or 1.5×10²¹ cm⁻³.", "moment_bohr_magnetons": {"cell": 3.03, "in_the_dopant's_sphere": 2.32, "in_its_neighbours'": 0.14}, "undoped_gap_eV": 2.263, "gap_change_eV": 0.023, "conduction_edge": {"shift_eV": -0.067, "weight_kept_percent": 74, "on_the_dopant_percent": 13.0, "split_in_the_majority_spin_between": [{"shift_eV": -0.129, "weight_percent": 74}, {"shift_eV": 0.139, "weight_percent": 24}], "minority_spin_over_majority_eV": 0.124}, "valence_edge": {"shift_eV": -0.09, "weight_kept_percent": 85, "on_the_dopant_percent": 0.3, "split_in_the_majority_spin_between": [{"shift_eV": -0.443, "weight_percent": 11}, {"shift_eV": -0.084, "weight_percent": 43}, {"shift_eV": 0.011, "weight_percent": 29}], "minority_spin_over_majority_eV": 0.02}, "free_electrons": {"with_the_dopant": {"fermi_level_above_the_conduction_edge_eV": 1.381, "fermi_level_above_the_valence_edge_eV": 3.668, "absorption_edge's_rise_eV": 1.387, "optical_mass_in_electron_masses": 0.478, "unscreened_plasma_energy_eV": 2.11}, "undoped_in_a_uniform_background": {"gap_change_eV": -0.008, "fermi_level_above_the_conduction_edge_eV": 1.366, "absorption_edge's_rise_eV": 1.351, "optical_mass_in_electron_masses": 0.461, "unscreened_plasma_energy_eV": 2.15}, "undoped_with_rigid_bands": {"fermi_level_above_the_conduction_edge_eV": 1.361, "absorption_edge's_rise_eV": 1.355, "optical_mass_in_electron_masses": 0.463, "optical_mass_by_axis": {"across c": 0.469, "along c": 0.45}, "unscreened_plasma_energy_eV": 2.14, "states_at_the_fermi_level_per_eV_cm3": 2.2e+21}}, "band_at_the_fermi_surface": {"slope_over_the_undoped_band's": 0.97, "with_only_the_seven_nearest_put_down_to_the_array": 0.97, "with_the_array's_own_slowing": 0.97, "weight_kept_percent": 97, "on_the_dopant_percent": 2.4, "mostly_in_its_shell": "d", "on_the_replaced_atom_when_undoped_percent": 1.1}, "scattering_potential_for_electrons_eV_ang3": 9.0, "dopant's_own_levels": [{"shell": "d", "lies": "in the conduction band", "spin": "majority", "mean_eV": 2.59, "range_eV": [2.3, 2.76], "filled_percent": 100, "on_the_dopant_percent": 77}], "energies_looked_at_eV": [-1.1, 5.8]}, "agreement": "The methods agree on the number of free carriers. At the undoped lattice the gap narrows in HSE06, and widens in r²SCAN, TASK and LAK. Against the rigid bands', the optical mass changes by no more than 8% in HSE06, r²SCAN, TASK and LAK."}, "run_times": ["PBEsol relaxation of a doped cell in VASP, 18 runs (28 to 56 atoms): 91 to 1,071 s each on 8 vCPUs (AMD EPYC, Intel Xeon).", "r²SCAN relaxation of a doped cell in VASP, 6 runs (28 to 56 atoms): 1,071 to 4,335 s each on 32 vCPUs (AMD EPYC, Intel Xeon).", "r²SCAN relaxation of a doped cell in VASP, 4 runs (28 atoms): 873 to 3,011 s each on 16 vCPUs (AMD EPYC, Intel Xeon).", "r²SCAN stress of the doped cell in VASP (56 atoms): 2,727 s on 32 vCPUs (AMD EPYC).", "r²SCAN stress of the undoped cell in VASP (56 atoms): 788 s on 32 vCPUs (AMD EPYC).", "r²SCAN bands of the doped cell in VASP (56 atoms): 1,949 s on 32 vCPUs (AMD EPYC).", "r²SCAN bands of the undoped cell in VASP (56 atoms): 653 s on 32 vCPUs (AMD EPYC).", "r²SCAN bands of the undoped cell with carriers in a uniform background in VASP (56 atoms): 586 s on 32 vCPUs (Intel Xeon).", "TASK bands of the doped cell in VASP (56 atoms): 1,716 s on 32 vCPUs (AMD EPYC).", "TASK bands of the undoped cell in VASP (56 atoms): 487 s on 32 vCPUs (AMD EPYC).", "TASK bands of the undoped cell with carriers in a uniform background in VASP (56 atoms): 807 s on 32 vCPUs (Intel Xeon).", "LAK bands of the doped cell in VASP (56 atoms): 1,889 s on 32 vCPUs (AMD EPYC).", "LAK bands of the undoped cell in VASP (56 atoms): 460 s on 32 vCPUs (AMD EPYC).", "LAK bands of the undoped cell with carriers in a uniform background in VASP (56 atoms): 578 s on 32 vCPUs (Intel Xeon).", "HSE06 bands of the doped cell in VASP (56 atoms): 9,473 s on 32 vCPUs (AMD EPYC).", "HSE06 bands of the undoped cell in VASP (56 atoms): 4,533 s on 32 vCPUs (AMD EPYC).", "HSE06 bands of the undoped cell with carriers in a uniform background in VASP (56 atoms): 3,535 s on 32 vCPUs (Intel Xeon)."]}